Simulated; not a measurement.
{"formula": "C14H16N2S", "space_group": "P-1", "property": "band gap", "method": {"name": "HSE06, without phonons or spin–orbit coupling, but for the values that name the coupling", "program": "dft", "known_error": "In our tests on crystals of molecules or rare-gas atoms, HSE06's gap was 2 to 4.6 eV narrower than our G₀W₀'s and 3.8 narrower than one measured band gap, though 0.3 above one edge of absorption."}, "notes": ["HSE06's band edges were sought on its k-mesh, at points where the ground state's bands lie at or near their edges, and where its own levels pointed to a narrower gap. So a place that symmetry doesn't fix is usually taken from those bands, and is only rough.", "Coordinates of k are in the reciprocal axes of the conventional cell."], "structure": {"cell": {"a": 5.672, "b": 10.254, "c": 11.731, "alpha": 64.99, "beta": 78.19, "gamma": 88.48}, "sites": [["C", "2i", 0.0185, 0.3933, 0.363], ["C", "2i", 0.0018, 0.826, 0.8845], ["C", "2i", 0.0161, 0.0367, 0.6626], ["C", "2i", 0.0422, 0.2991, 0.3045], ["C", "2i", 0.1253, 0.897, 0.7387], ["C", "2i", 0.1477, 0.7996, 0.6711], ["C", "2i", 0.1957, 0.6102, 0.5524], ["C", "2i", 0.2102, 0.8927, 0.9146], ["C", "2i", 0.3274, 0.7983, 0.0206], ["C", "2i", 0.3606, 0.8028, 0.5853], ["C", "2i", 0.3572, 0.9282, 0.7764], ["C", "2i", 0.3851, 0.7091, 0.5265], ["C", "2i", 0.3831, 0.8332, 0.1121], ["C", "2i", 0.4693, 0.3931, 0.8867], ["H", "2i", 0.0006, 0.7084, 0.9262], ["H", "2i", 0.003, 0.1091, 0.7102], ["H", "2i", 0.1268, 0.0933, 0.5656], ["H", "2i", 0.1798, 0.1436, 0.0885], ["H", "2i", 0.164, 0.9847, 0.3474], ["H", "2i", 0.1666, 0.471, 0.3405], ["H", "2i", 0.2083, 0.3057, 0.2364], ["H", "2i", 0.161, 0.9907, 0.9264], ["H", "2i", 0.2162, 0.5359, 0.5078], ["H", "2i", 0.2589, 0.5534, 0.7993], ["H", "2i", 0.3471, 0.93, 0.1255], ["H", "2i", 0.3737, 0.5708, 0.9204], ["H", "2i", 0.4443, 0.0367, 0.7206], ["H", "2i", 0.5116, 0.8767, 0.5673], ["H", "2i", 0.4906, 0.849, 0.7783], ["H", "2i", 0.4462, 0.2884, 0.5381], ["N", "2i", 0.3678, 0.5188, 0.8626], ["N", "2i", 0.408, 0.6691, 0.0229], ["S", "2i", 0.4507, 0.2976, 0.7947]], "relaxed_in": "r²SCAN+rVV10", "starting_structure": "a measured one from the Crystallography Open Database"}, "values": {"band_gap_eV": 4.04, "gap_type": "indirect", "valence_top_at": "zone-boundary point k = (0.5, 0, 0)", "conduction_bottom_at": "near k = (0.05, −0.08, 0)", "least_direct_gap_eV": 4.15, "least_direct_gap_at": "near k = (0.05, 0, 0)", "band_gap_with_spin_orbit_eV": 4.04}, "ground_state": {"method": "r²SCAN+rVV10", "program": "dft", "energy_above_hull_meV_per_atom": 170, "band_gap_eV": 3.22, "magnetic_order": "none"}, "notes_on_the_results": {"notes": ["Spin–orbit coupling doesn't change the gap in r²SCAN on this structure, and so is taken not to change HSE06's.", "The remaining notes are on the crystal's structure and ground state.", "Its volume ends 8% smaller than in the measured structure from which it began. The calculation leaves out thermal and zero-point expansion."]}, "run_times": {"this_property": ["HSE06 single point with band energies (66 atoms, 12 k-points, bands at 8 k-points): 65 s on 32 vCPUs (Intel Xeon).", "r²SCAN single point, 2 runs (66 atoms): 15 s (16 k-points) and 26 s (72 k-points) on 16 vCPUs (Intel Xeon).", "r²SCAN single point with band energies, 3 runs (66 atoms, 16 k-points): from 9 s (bands at 46 k-points) to 22 s (bands at 15 k-points) on 16 vCPUs, summing to 48 s.", "r²SCAN+SOC single point with band energies (66 atoms, 16 k-points, with a search for the band edges over many further k-points): 18 s on 16 vCPUs (AMD EPYC).", "Together these used 63 vCPU-minutes.", "Of these, the runs added for a study of the band edges with spin–orbit coupling (methods run: r²SCAN, r²SCAN+SOC) used 29 vCPU-minutes.", "A calculation may also rest on runs that weren't added for it."]}}